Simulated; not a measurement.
{"formula": "Sr14Nb6O29", "space_group": "P1", "property": "relaxed structure and formation energy", "method": {"name": "r²SCAN", "program": "dft", "known_error": "On oxides and halides in our tests, it missed measured formation enthalpies by 0.07 eV per atom and volumes by 1% on average. Its competing phases and elements may have used any of our builds. Put on one zero, their energies agreed within 0.13 meV per atom in nine of ten, but about one magnetic run in fifty ended in another state."}, "notes": ["The hull is built from a list of measured and predicted phases of these elements, in the same method. Most of those were relaxed by a learned potential and then loosely by DFT, which in a few left the potential's cell as it was.", "In our tests the cohesive energies of 22 transition metals missed by 0.4 eV per atom on average, and a compound carries its elements' errors in proportion.", "A label such as Sr1 counts that element's sites, in the structure's order.", "The formation energy is relative to fcc Sr (ferromagnetic in r²SCAN, unlike the real metal; the moments lower that metal by about 8 meV per Sr atom), bcc Nb and O₂ molecules.", "In a wide-gap oxide of Ti, V, Nb, Ta, Mo or W, the gap in r²SCAN is typically 0 to 15% below the measured edge of absorption, by our tests."], "caution": "Some of these results are doubtful; see the notes after them.", "values": {"formation_energy_eV_per_atom": -3.112, "energy_above_hull_meV_per_atom": 56, "cohesive_energy_eV_per_atom": 6.09, "band_gap_eV": 3.79, "gap_is_direct": false, "least_direct_gap_eV": 3.83, "density_g_per_cm3": 4.86, "volume_Å3_per_atom": 15.67, "magnetic_order": "none", "dimensions_of_bonding": 3, "is_polar": true, "nearest_neighbours_Å": {"Nb–O": 1.81, "Sr–O": 2.31}, "neighbours": {"Sr1, Sr4, Sr7, Sr10 and Sr13": "6 O at 2.39 to 2.66 Å [more O from 3.38 Å]", "Sr2, Sr3 and Sr8": "7 O at 2.55 to 2.94 Å [more O from 3.38 Å]", "Sr5 and Sr12": "7 O at 2.47 to 2.72 Å", "Sr6 and Sr11": "7 O at 2.46 to 2.96 Å [more O from 3.38 Å]", "Sr9": "6 O at 2.31 to 2.56 Å", "Sr14": "6 O (5 at 2.37 to 2.52 and 1 at 2.85 Å)", "Nb1, Nb4 and Nb5": "5 O at 1.86 to 2.06 Å", "Nb2, Nb3 and Nb6": "6 O at 1.81 to 2.18 Å", "O1, O3, O4, O5, O12, O15, O16, O17, O19, O20, O24 and O29": "1 Nb at 1.98 to 2.06 Å and 4 Sr at 2.41 to 2.94 Å", "O2, O10, O23 and O26": "1 Nb at 1.81 to 1.86 Å and 2 Sr at 2.31 to 2.60 Å", "O6, O7, O13, O14, O18, O25, O27 and O28": "1 Nb at 1.87 to 1.99 Å and 3 Sr at 2.45 to 2.72 Å", "O8": "1 Nb at 1.96 Å and 4 Sr at 2.39 to 2.96 Å", "O9": "2 Nb at 2.06 and 2.08 Å (107° apart) and 2 Sr at 2.71 and 2.85 Å", "O11": "2 Nb at 1.98 and 2.18 Å (106° apart) and 1 Sr at 2.47 Å", "O21 and O22": "2 Nb at 2.02 to 2.10 Å (107 to 109° apart) and 2 Sr at 2.41 to 2.52 Å"}, "shortest_distances_of_other_pairs_Å": {"Sr–Nb": 3.15, "Nb–Nb": 3.32, "Sr–Sr": 3.36}, "lowest_mixture_of_other_formulas": [{"formula": "Sr4Nb2O9", "space_group": "P6_3/m", "share_of_atoms": 0.612, "formation_energy_eV_per_atom": -3.182, "structure_is_from": "the Materials Project"}, {"formula": "Sr6Nb2O11", "space_group": "P1", "share_of_atoms": 0.388, "formation_energy_eV_per_atom": -3.145, "structure_is_from": "Alexandria"}], "energy_above_that_mixture_meV_per_atom": 56}, "structure": {"cell": {"a": 6.013, "b": 6.001, "c": 24.527, "alpha": 87.3, "beta": 85.2, "gamma": 60.52}, "sites": [["Sr", "1a", 0, 0, 0], ["Sr", "1a", 0.0072, 0.0224, 0.8576], ["Sr", "1a", 0.1555, 1.0636, 0.5353], ["Sr", "1a", 0.2407, 1.0328, 0.3918], ["Sr", "1a", 0.3579, 0.348, 0.7596], ["Sr", "1a", 0.3349, 0.3564, 0.0257], ["Sr", "1a", 0.4938, 0.3772, 0.6133], ["Sr", "1a", 0.5151, 0.3961, 0.4709], ["Sr", "1a", 0.6158, 0.8836, 0.2366], ["Sr", "1a", 0.7125, 0.6611, 0.7815], ["Sr", "1a", 0.658, 0.6844, 0.9207], ["Sr", "1a", 0.7956, 0.7424, 0.6363], ["Sr", "1a", 0.927, 0.6932, 0.376], ["Sr", "1a", 1.003, 0.1423, 0.1579], ["Nb", "1a", 0.1595, 0.9606, 0.697], ["Nb", "1a", 0.3346, 0.3474, 0.8919], ["Nb", "1a", 0.363, 0.5188, 0.1893], ["Nb", "1a", 0.6316, 0.6655, 0.0793], ["Nb", "1a", 0.5966, 0.3721, 0.3118], ["Nb", "1a", 0.8448, 0.7229, 0.5046], ["O", "1a", 0.0381, 0.4478, 0.8468], ["O", "1a", 0.0302, 0.7588, 0.2022], ["O", "1a", 0.1015, 0.632, 0.9435], ["O", "1a", 0.0863, 0.4073, 0.4581], ["O", "1a", 0.1397, 0.6373, 0.5509], ["O", "1a", 0.022, 0.1691, 0.7589], ["O", "1a", 0.3903, 0.1067, 0.677], ["O", "1a", 0.2462, 0.1122, 0.9342], ["O", "1a", 0.3084, 0.6517, 0.109], ["O", "1a", 0.3311, 0.2319, 0.1774], ["O", "1a", 0.3658, 0.6709, 0.2682], ["O", "1a", 0.4194, 0.5853, 0.8442], ["O", "1a", 0.3854, 0.562, 0.3737], ["O", "1a", 0.475, 0.6887, 0.0146], ["O", "1a", 0.4886, 0.6318, 0.6965], ["O", "1a", 0.569, 0.0521, 0.8396], ["O", "1a", 0.5704, 0.7949, 0.4551], ["O", "1a", 0.5851, 1.0643, 0.3311], ["O", "1a", 0.6387, 0.2495, 0.9368], ["O", "1a", 0.6025, 1.025, 0.5502], ["O", "1a", 0.6494, 0.6025, 0.1608], ["O", "1a", 0.6724, 0.2544, 0.2334], ["O", "1a", 0.6738, 0.9506, 0.0676], ["O", "1a", 0.7461, 0.5044, 0.5517], ["O", "1a", 0.9374, 0.353, 0.0646], ["O", "1a", 0.9018, 0.3543, 0.3273], ["O", "1a", 1.008, 0.7375, 0.7187], ["O", "1a", 0.9727, 0.0716, 0.6346], ["O", "1a", 0.9404, 0.9518, 0.456]], "relaxed_in": "r²SCAN", "before_relaxation": {"source": "a calculated one from the Materials Project", "space_group": "P1", "cell": {"a": 6.049, "b": 6.072, "c": 24.903, "alpha": 86.91, "beta": 84.93, "gamma": 61.36}, "sites": [["Sr", "1a", 0, 0, 0], ["Sr", "1a", 0.0043, 0.042, 0.8576], ["Sr", "1a", 0.1845, 0.9943, 0.5359], ["Sr", "1a", 0.2821, 0.9636, 0.3935], ["Sr", "1a", 0.2992, 0.3813, 0.7626], ["Sr", "1a", 0.3285, 0.3654, 0.0386], ["Sr", "1a", 0.5319, 0.3011, 0.6092], ["Sr", "1a", 0.5558, 0.3234, 0.4702], ["Sr", "1a", 0.5931, 0.8694, 0.2398], ["Sr", "1a", 0.6502, 0.7443, 0.7933], ["Sr", "1a", 0.6589, 0.6703, 0.9313], ["Sr", "1a", 0.8753, 0.642, 0.6343], ["Sr", "1a", 0.9728, 0.6237, 0.3739], ["Sr", "1a", 0.9831, 0.1185, 0.1593], ["Nb", "1a", 0.1698, 0.9415, 0.6943], ["Nb", "1a", 0.3297, 0.3577, 0.8984], ["Nb", "1a", 0.3498, 0.504, 0.1964], ["Nb", "1a", 0.6262, 0.669, 0.0872], ["Nb", "1a", 0.6346, 0.309, 0.3141], ["Nb", "1a", 0.883, 0.6493, 0.5026], ["O", "1a", 0.0193, 0.4746, 0.8507], ["O", "1a", 0.0229, 0.7466, 0.2141], ["O", "1a", 0.095, 0.5983, 0.957], ["O", "1a", 0.1314, 0.3347, 0.4571], ["O", "1a", 0.1807, 0.5696, 0.5488], ["O", "1a", 0.2025, 0.0302, 0.7672], ["O", "1a", 0.2235, 0.2356, 0.6709], ["O", "1a", 0.2563, 0.0858, 0.9292], ["O", "1a", 0.2931, 0.6584, 0.1178], ["O", "1a", 0.3011, 0.2274, 0.1816], ["O", "1a", 0.3828, 0.6241, 0.2756], ["O", "1a", 0.4042, 0.6183, 0.8597], ["O", "1a", 0.4307, 0.4888, 0.3765], ["O", "1a", 0.4505, 0.7118, 0.0236], ["O", "1a", 0.4825, 0.6391, 0.6826], ["O", "1a", 0.5679, 0.1169, 0.8379], ["O", "1a", 0.6196, 0.7142, 0.4517], ["O", "1a", 0.6243, 0.9991, 0.3324], ["O", "1a", 0.6318, 0.2482, 0.9445], ["O", "1a", 0.6344, 0.9419, 0.5501], ["O", "1a", 0.6478, 0.5851, 0.1667], ["O", "1a", 0.6658, 0.2262, 0.2347], ["O", "1a", 0.6805, 0.9503, 0.0763], ["O", "1a", 0.7885, 0.4231, 0.5488], ["O", "1a", 0.9196, 0.357, 0.0682], ["O", "1a", 0.9483, 0.2812, 0.3278], ["O", "1a", 0.9604, 0.7868, 0.7274], ["O", "1a", 0.9737, 0.0045, 0.6319], ["O", "1a", 0.9775, 0.8853, 0.4551]]}}, "notes_on_the_results": {"notes": ["DFT reaches this structure both by itself and after a learned potential has taken the relaxation's first steps. No distortion of lower symmetry was looked for, except any that an order of spins or orbitals brings, so the crystal may be unstable against one.", "The crystal's relaxation moved far from the starting structure.", "Through its 6 to 7 O, each Sr shares faces with 0 to 2 Sr and 0 to 1 Nb, edges with 1 to 5 Sr and 0 to 3 Nb, and corners with 3 to 9 Sr and 0 to 6 Nb. Through its 5 to 6 O, each Nb shares faces with 0 to 2 Sr, edges with 1 to 6 Sr and 0 to 2 Nb, and corners with 3 to 9 Sr.", "No moments survive from a start with parallel spins.", "The band gap is indirect, from the zone-boundary point k = (0, 0.5, 0.5) to Γ. The least direct gap lies at Γ. Here k is in the reciprocal axes of the conventional cell."]}, "run_times": {"relaxation_and_ground_state": ["The learned potential PET-MAD, first guess at the structure, which DFT may not use (49 atoms): 28 s on 4 vCPUs (AMD EPYC).", "r²SCAN single point, 3 runs (49 atoms): from 43 s (16 k-points, spin-polarised) to 76 s (60 k-points) on 16 vCPUs (AMD EPYC), summing to 2.7 min.", "r²SCAN relaxation, 2 runs (49 atoms, 16 k-points, 13 steps): 75 to 89 s each on 16 vCPUs (AMD EPYC).", "r²SCAN single point with band energies, 2 runs (49 atoms, 16 k-points): 75 s (bands at 51 k-points) and 2.2 min (bands at 79 k-points) on 16 vCPUs (AMD EPYC).", "Together these used 2.4 vCPU-hours."]}}